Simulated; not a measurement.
{"formula": "BaPdN", "space_group": "P4_2/mmc", "property": "electric field gradients and quadrupole couplings", "method": {"name": "r²SCAN", "program": "dft", "known_error": "In our tests on 74 crystals, 83 quadrupole couplings of various elements lay typically 10% from the measured ones, and within 25% four times in five, though small ones can be far off."}, "notes": ["The gradients are for atoms at rest. Vzz is the tensor's principal value of largest size. A coupling is the size of eQVzz/h, for the isotope's tabulated quadrupole moment Q (Stone, IAEA, INDC(NDS)-0833, 2021)."], "caution": "Some of these results are doubtful; see the notes after them.", "structure": {"cell": {"a": 3.917, "c": 8.208}, "sites": [["Ba", "2e", 0, 0, 0.25], ["Pd", "2b", 0.5, 0.5, 0], ["N", "2c", 0, 0.5, 0]], "relaxed_in": "r²SCAN", "starting_structure": "a calculated one from the Alexandria database"}, "values": {"sites": {"Ba": {"Vzz_1e21_V_per_m2": -12.7, "asymmetry": 0.0, "isotope": "137Ba", "quadrupole_coupling_size_MHz": 72.4, "highest_NQR_line_MHz": 36.2}, "Pd": {"Vzz_1e21_V_per_m2": null}, "N": {"Vzz_1e21_V_per_m2": -0.67, "asymmetry": 0.46, "Vzz_axis": "at right angles to c (towards a neighbouring Pd)", "isotope": "14N", "quadrupole_coupling_size_MHz": 0.331, "highest_NQR_line_MHz": 0.287}}}, "ground_state": {"method": "r²SCAN", "program": "dft", "energy_above_hull_meV_per_atom": 125, "magnetic_order": "none"}, "notes_on_the_results": {"notes": ["In 10²¹ V/m², Vzz comes out as −17.3 (asymmetry 0.00) at Pd. That isn't given as a value, since it's what is left of large parts that cancel, on which our codes have disagreed.", "At N, a coarser mesh of k-points changes the gradient by 15%.", "By Löwdin's projections, N's p orbital along the axis of Vzz holds 1.42 electrons, and the two across it 1.35 each on average. These counts move charge from anions to cations, so they compare only between sites with like neighbours, and to about 0.03 electron. In our tests an imbalance of under 0.2 electron followed the gradient poorly.", "At Ba, a coarser mesh of k-points may change the gradient by up to a quarter, or by 0.04 × 10²¹ V/m² where it is small."]}, "run_times": {"this_property": ["r²SCAN single point with electric field gradients (6 atoms, 3,150 k-points): 10 s on 16 vCPUs (Intel Xeon).", "r²SCAN single point with electric field gradients (6 atoms, 1,440 k-points): 32 s on 4 vCPUs (Intel Xeon).", "r²SCAN single point (6 atoms, 648 k-points): 19 s on 4 vCPUs (Intel Xeon).", "Together these used 6.1 vCPU-minutes."]}}